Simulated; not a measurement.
{"formula": "Ca2PtAu", "space_group": "Fm-3m", "property": "Mössbauer parameters", "of": {"nucleus": "197Au"}, "method": {"name": "r²SCAN", "program": "dft", "known_error": "In our tests on ten salts, and no alloy, its splittings missed the measured ones by 0.4 mm/s on average, and by as much where they were small."}, "notes": ["The parameters are for atoms at rest. They are calculated with harder PAW data than usual. Velocities are for the γ ray of 77.3 keV.", "The line was fitted to shifts from −1.47 to +2.45 mm/s, so one outside that range may be further off.", "The values leave out spin–orbit coupling."], "caution": "The crystal's structure or ground state is in some doubt; see the notes after the results.", "values": {"sites": {"Au": {"isomer_shift_mm_per_s": null, "quadrupole_splitting_mm_per_s": 0}}}, "structure": {"cell": {"a": 7.073}, "sites": [["Ca", "8c", 0.25, 0.25, 0.25], ["Pt", "4a", 0, 0, 0], ["Au", "4b", 0.5, 0.5, 0.5]], "relaxed_in": "r²SCAN", "starting_structure": "a calculated one from the Alexandria database"}, "ground_state": {"method": "r²SCAN", "program": "dft", "energy_above_hull_meV_per_atom": 45, "magnetic_order": "none"}, "notes_on_the_results": {"notes": ["At Au the isomer shift comes out as +6.90 mm/s.", "By Löwdin's projections, Au's d orbitals hold 9.70 electrons. These counts move charge from anions to cations, so they compare only between sites with like neighbours, and to about 0.03 electron.", "The isomer shift is against a source in Pt, from the density at the nucleus by a straight line that is fitted to the measured shifts of 12 sites. It misses those by nearly a fifth of their range, so the shift isn't given as a value.", "The remaining notes are on the crystal's structure and ground state.", "The crystal lies 45 meV per atom above another structure of this formula, one from Alexandria in space group P2_1/m."]}, "run_times": {"this_property": ["r²SCAN single point with electric field gradients, 2 runs (4 atoms, 800 eV cutoff): 33 s (16×16×16 k-mesh) and 60 s (22×22×22 k-mesh) on 4 vCPUs (Intel Xeon).", "r²SCAN single point (4 atoms, 13×13×13 k-mesh): 12 s on 4 vCPUs (Intel Xeon).", "Together these used 7.0 vCPU-minutes."]}}